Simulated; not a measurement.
{"formula": "ZrGeTe", "space_group": "P4/nmm", "property": "electron–phonon coupling and superconductivity", "method": {"name": "An attempt at harmonic phonons and their coupling to the electrons by linear response in PBEsol, with spin–orbit coupling, and then at the isotropic Eliashberg equations, with an assumed μ* of 0.13, the conventional value (arXiv:cond-mat/9604124), which we take at the phonons' root mean square energy", "program": "dft"}, "notes": ["The second relaxation has no spin–orbit coupling.", "It's in PBEsol since the DFT code's linear response in r²SCAN doesn't take spin–orbit coupling."], "caution": "Some of these results are doubtful; see the notes after them.", "values": {"electron_phonon_coupling_lambda": null, "superconducting_temperature_K": null}, "structure": {"origin_choice": 2, "cell": {"a": 3.764, "c": 10.11}, "sites": [["Zr", "2c", 0.25, 0.25, 0.2137], ["Ge", "2a", 0.75, 0.25, 0], ["Te", "2c", 0.25, 0.25, 0.6562]], "relaxed_in": "r²SCAN", "starting_structure": "a measured one from the Crystallography Open Database"}, "measured": ["The measured resistivity is 50 μΩ cm, in the basal plane, 12 μΩ cm of it residual, at room temperature, by four-point measurement, on a single crystal (Hosen et al., arXiv:1711.08011, 2017).", "A measured resistivity includes scattering by defects, and in a magnet by spins."], "ground_state": {"method": "r²SCAN", "program": "dft", "energy_above_hull_meV_per_atom": 0, "magnetic_order": "none"}, "notes_on_the_results": {"notes": ["No value is given. PBEsol relaxes it to a rather different crystal.", "The run's numbers follow all the same. They may be far off.", "The DFT code relaxed the crystal again in PBEsol, where its volume is 11.8% smaller, its cell's proportions change by 21% and its atoms move by up to 0.37 Å. Linear response gave its harmonic phonons and their coupling to the electrons, with spin–orbit coupling, on a mesh that stands for a supercell 12 Å wide. The electrons' smearing of 0.4 eV, with which the phonons were calculated, can hide a weak charge-density wave. For the sums over the Fermi surface, the phonons and their coupling were interpolated onto a much denser mesh.", "Coupling: λ = 0.22, with 0.20 states per eV per atom at PBEsol's Fermi level. The density of states is averaged over much less than 0.1 eV, and a mean over that range differs from it. The phonons that couple have a logarithmic mean of 16.4 meV and a root mean square of 19.0 meV, so λ⟨ω²⟩ = 78 meV². That product goes inversely as the mass of the atoms that move, so it weighs light atoms most, and compares the strength of scattering only between crystals of like masses. The highest phonon is 30.3 meV.", "Phonons under 18.8 meV give half of λ. By wavevector, the 28% of the zone that couples most strongly gives half. The three lowest of the 18 branches give 23%. By the atoms that move, Zr gives 0.07, Ge gives 0.08 and Te gives 0.07.", "Transition: the isotropic Eliashberg equations give none down to 0.1 K with an assumed repulsion of μ* = 0.13, or even 0.10.", "The coupling makes the electrons 1 + λ = 1.22 times as heavy, and with that their heat capacity over the temperature is γ = 1.74 mJ/(mol K²) per formula unit. The bands alone give a plasma energy of E = 2.5 eV and a Fermi speed of v = 0.50 × 10⁶ m/s, in the mean over directions. With no isotropic transition, no gap, penetration depth or coherence length is given.", "With an eighth of the points on the mesh for the Fermi surface, λ comes out 15% lower. That is usually mostly the coarser mesh's own error, and no error bar. The full mesh's density of states is within 3% of the converged one. The phonons' own mesh wasn't refined. At q = (0.5, 0, 0), q = (0.5, 0, 0.5), q = (0.5, 0.5, 0) and q = (0.5, 0.5, 0.5) in the reciprocal axes of the cell that is given, where a distortion would double the primitive cell, the phonons are merely interpolated, so an instability there could be missed.", "The remaining notes are on the crystal's structure and ground state.", "The crystal's relaxation moved far from the starting structure.", "Its volume ends 11% larger and its cell's c ends 18% longer than in the measured structure from which it began, which is beyond the usual error."], "on_the_method": {"known_error": "In our tests on 11 heavy superconductors it gave 0.4 to 3.4 times the measured transition temperatures, and typically 0.8 times. Those runs had passed the checks that this one failed."}}, "run_times": {"this_property": ["PBEsol single point, 2 runs (6 atoms): 6 s (72 k-points) and 10 s (648 k-points) on 4 vCPUs (AMD EPYC).", "PBEsol relaxation, 3 runs (6 atoms): from 12 s (294 k-points, 6 steps) to 24 s (256 k-points, 12 steps) on 4 vCPUs (AMD EPYC), summing to 56 s.", "PBEsol+SOC DFPT electron–phonon coupling with its ground state, Boltzmann resistivity and Eliashberg equations (6 atoms, 486 k-points, 18-point q-mesh, 9,216-point fine k- and q-mesh): 48 min on 60 vCPUs (AMD EPYC).", "Together these used 48 vCPU-hours."]}}